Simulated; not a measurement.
{"material": "Mo₂B on diamond(001)", "family": "contacts to diamond", "design": {"semiconductor": "diamond", "face": "(001)", "contact": "Mo2B", "termination": null}, "name": "Mo₂B on diamond(001)", "semiconductor": "diamond", "semiconductor_face": "(001)", "contact": "Mo2B", "contact_structure": "relaxed from COD 1511240", "contact_space_group": "I4/mcm", "spin": "none, so any magnetic order is left out", "terminating_element": null, "segregated_element": null, "method": "Periodic cells of alternating semiconductor and contact, each with two interfaces and its own orientation of the contact, which takes the strain. The learned potential PET-MAD chose each cell's endings and arrangement. Our DFT code then relaxed all but the semiconductor's middle in r²SCAN (PAW, 480 eV). A barrier joins r²SCAN's Fermi level to the bulk's HSE06 band edges through the electrostatic potential in that middle, with spin–orbit coupling in the valence edge. It and the interface energy are means of the cell's two interfaces. The interface energy is against the bulk semiconductor and the strained contact, whose strain energy is the learned potential's, at the chemical potentials given, which are in the middle of any range that is left free, and against the pure element for any added atoms. That with no reservoir has each cell at the potentials that favour it least, of those that the two crystals allow. A relaxation has settled once its forces are under 0.12 eV/Å and the next step promises under 0.03 eV, or once they are under 0.35 eV/Å and two steps have gained under 0.03 eV.", "check_against_measurements": {"summary": "This method failed its comparison with measurements on such contacts. Against published hole barriers of 38 contacts on bare or terminated diamond, it was 0.62 eV off (root mean square), and 0.31 eV too high on average. The difference between two contacts or terminations was 0.66 eV off, which ties with the 0.67 eV of predicting none. Compounds and interface energies are unchecked. That comparison came before terminated faces were made to keep their order, and a rerun of most of those cases was no better. The calculated gap is 5.30 eV, against a measured 5.47 (as quoted by Baumann and Nemanich, Journal of Applied Physics 83, 2072, 1998). So these values are this method's, and aren't known to be a real contact's.", "properties": {}}, "notes": ["with one cell, the barrier is that of the arrangement found, and another search could give a different one", "every interface is clean and at 0 K; the search lets the outer 3 to 4 Å of each crystal mix, which for a reactive metal can take up most or all of the contact, as that may be only 11 Å thick", "the search is short and can miss the lowest arrangement, and the barriers have no image lowering or band bending", "the k-mesh is shifted to leave out the zone's centre, so states at a band's very edge aren't sampled; a negative barrier means that the Fermi level lies in the band, and its size is rough", "VASP supplied the band edges' small steps from the k-mesh to the true extrema, and the spin–orbit shift"], "electron_barrier_eV": 4.18, "hole_barrier_eV": 1.12, "hse06_band_gap_eV": 5.3, "interface_energy_J_per_m2": 3.79, "interface_energy_with_no_reservoir_J_per_m2": 3.79, "values_are": "means over the cells", "cells_without_a_result": 0, "barrier_standard_error_eV": 0.14, "barrier_standard_error_is": "from the 0.14 eV by which such a contact's cells usually scatter", "chemical_potentials_against_the_elements_eV": {"C": 0.0, "Mo": -0.25, "B": -0.49}, "cells": [{"contact_face": "(001)", "contact_strains_percent": [1.7, 1.7], "area_angstrom2": 31.7, "formula": "C100B10Mo20", "electron_barrier_eV": 4.18, "hole_barrier_eV": 1.12, "interface_energy_J_per_m2": 3.79, "k_mesh": [6, 6, 1], "largest_force_eV_per_angstrom": 0.284, "relaxation_settled": true, "thickest_mixed_layer_angstrom": 0.0, "contact_atoms": 30, "contact_atoms_over_3.6_angstrom_from_the_semiconductors": 16, "structure_from_the_learned_potential": {"lattice_angstrom": [[2.518, 5.035, 0.0], [-5.035, 2.518, 0.0], [-1.273, 0.002, 29.923]], "species": ["B", "B", "Mo", "Mo", "Mo", "Mo", "B", "C", "C", "C", "C", "C", "C", "C", "C", "C", "C", "C", "C", "C", "C", "C", "C", "C", "C", "C", "C", "C", "C", "C", "C", "C", "C", "C", "C", "C", "C", "C", "C", "C", "C", "C", "C", "C", "C", "C", "C", "C", "C", "C", "C", "C", "C", "C", "C", "C", "C", "C", "C", "C", "C", "C", "C", "C", "C", "C", "C", "C", "C", "C", "C", "C", "C", "C", "C", "C", "C", "C", "C", "C", "C", "C", "C", "C", "C", "C", "C", "C", "C", "C", "C", "C", "C", "C", "C", "C", "C", "C", "C", "C", "C", "C", "C", "C", "C", "C", "C", "B", "Mo", "Mo", "Mo", "Mo", "B", "B", "Mo", "Mo", "Mo", "Mo", "B", "B", "Mo", "Mo", "Mo", "Mo", "B", "B", "Mo", "Mo", "Mo", "Mo"], "cartesian_positions_angstrom": [[1.272, 5.03, -12.038], [-2.503, 3.769, -11.653], [0.321, 1.243, -10.708], [-0.292, 3.78, -10.702], [-2.46, 1.55, -10.706], [-2.552, 5.994, -10.707], [-2.506, 3.775, -9.883], [1.284, 3.765, -8.921], [-1.267, 1.274, -8.922], [-1.25, 6.29, -8.893], [-1.263, 3.782, -8.826], [-3.76, 3.767, -8.826], [1.268, 5.038, -8.081], [-1.245, 2.511, -8.016], [1.256, 2.524, -8.02], [-3.779, 2.502, -8.012], [-1.239, 5.046, -8.011], [2.512, 5.036, -7.12], [0.022, 5.031, -7.12], [0.006, 2.511, -7.11], [-2.512, 2.499, -7.102], [-2.511, 5.048, -7.108], [0.008, 1.256, -6.223], [0.003, 3.77, -6.23], [-2.512, 6.298, -6.229], [-2.518, 3.775, -6.23], [-2.51, 1.248, -6.225], [-1.258, 3.772, -5.342], [-1.254, 6.284, -5.334], [-1.253, 1.253, -5.337], [1.264, 3.782, -5.344], [-3.77, 3.774, -5.329], [-1.26, 5.026, -4.448], [1.258, 2.526, -4.451], [-1.258, 2.514, -4.449], [-3.775, 2.509, -4.449], [1.258, 5.032, -4.447], [0.0, 5.036, -3.561], [-2.518, 2.518, -3.561], [-2.518, 5.036, -3.561], [0.0, 0.0, -3.561], [0.0, 2.518, -3.561], [0.0, 6.294, -2.67], [-2.518, 3.777, -2.67], [-2.518, 6.294, -2.67], [0.0, 1.259, -2.67], [0.0, 3.777, -2.67], [1.259, 3.777, -1.78], [-1.259, 1.259, -1.78], [-1.259, 3.777, -1.78], [-1.259, 6.294, -1.78], [-3.777, 3.777, -1.78], [1.259, 5.036, -0.89], [-1.259, 2.518, -0.89], [-1.259, 5.036, -0.89], [-3.777, 2.518, -0.89], [1.259, 2.518, -0.89], [-2.518, 5.036, 0.0], [0.0, 0.0, 0.0], [0.0, 2.518, 0.0], [0.0, 5.036, 0.0], [-2.518, 2.518, 0.0], [-2.518, 6.294, 0.89], [0.0, 1.259, 0.89], [0.0, 3.777, 0.89], [-2.518, 1.259, 0.89], [-2.518, 3.777, 0.89], [-1.259, 3.777, 1.78], [-1.259, 6.294, 1.78], [-3.777, 3.777, 1.78], [1.259, 3.777, 1.78], [-1.259, 1.259, 1.78], [-1.259, 5.036, 2.67], [-3.777, 2.518, 2.67], [1.259, 2.518, 2.67], [1.259, 5.036, 2.67], [-1.259, 2.518, 2.67], [0.0, 2.518, 3.561], [0.0, 5.036, 3.561], [-2.518, 2.518, 3.561], [-2.518, 5.036, 3.561], [0.0, 0.0, 3.561], [-0.004, 6.293, 4.452], [-2.52, 6.293, 4.453], [-0.005, 3.778, 4.45], [0.001, 1.258, 4.452], [-2.52, 3.778, 4.448], [-3.775, 3.776, 5.336], [-1.258, 6.292, 5.341], [1.251, 3.78, 5.338], [-1.263, 1.258, 5.339], [-1.262, 3.779, 5.342], [1.252, 2.529, 6.212], [-3.782, 2.508, 6.216], [-1.264, 2.518, 6.217], [-1.256, 5.037, 6.233], [1.246, 5.035, 6.231], [-2.516, 5.046, 7.125], [2.505, 5.023, 7.128], [-0.016, 2.527, 7.129], [-2.512, 2.506, 7.129], [-0.005, 5.038, 7.188], [-2.533, 3.78, 7.937], [0.006, 1.254, 7.94], [-2.522, 6.292, 8.006], [0.01, 3.765, 8.031], [-2.541, 1.27, 8.036], [-3.779, 3.776, 8.993], [1.208, 3.479, 9.818], [-1.217, 6.59, 9.82], [-1.568, 3.784, 9.815], [-0.952, 1.249, 9.821], [-3.777, 3.774, 10.765], [-0.001, 5.033, 11.149], [0.039, 2.86, 12.186], [-2.562, 2.171, 12.186], [2.152, 5.078, 12.155], [-2.155, 4.989, 12.155], [-0.001, 5.034, 13.096], [-3.778, 3.775, 13.559], [-1.22, 6.648, 14.517], [1.215, 3.419, 14.518], [-1.618, 3.826, 14.518], [-0.903, 1.208, 14.518], [-3.777, 3.775, 15.473], [-0.001, 5.033, 15.938], [0.039, 2.859, 16.847], [-2.562, 2.171, 16.848], [2.153, 5.079, 16.88], [-2.156, 4.989, 16.881]]}, "structure_relaxed_in_r2scan": {"lattice_angstrom": [[2.518, 5.035, 0.0], [-5.035, 2.518, 0.0], [-1.252, 0.009, 29.964]], "species": ["B", "B", "Mo", "Mo", "Mo", "Mo", "B", "C", "C", "C", "C", "C", "C", "C", "C", "C", "C", "C", "C", "C", "C", "C", "C", "C", "C", "C", "C", "C", "C", "C", "C", "C", "C", "C", "C", "C", "C", "C", "C", "C", "C", "C", "C", "C", "C", "C", "C", "C", "C", "C", "C", "C", "C", "C", "C", "C", "C", "C", "C", "C", "C", "C", "C", "C", "C", "C", "C", "C", "C", "C", "C", "C", "C", "C", "C", "C", "C", "C", "C", "C", "C", "C", "C", "C", "C", "C", "C", "C", "C", "C", "C", "C", "C", "C", "C", "C", "C", "C", "C", "C", "C", "C", "C", "C", "C", "C", "C", "B", "Mo", "Mo", "Mo", "Mo", "B", "B", "Mo", "Mo", "Mo", "Mo", "B", "B", "Mo", "Mo", "Mo", "Mo", "B", "B", "Mo", "Mo", "Mo", "Mo"], "cartesian_positions_angstrom": [[1.252, 5.027, -12.053], [-2.524, 3.768, -11.737], [0.322, 1.273, -10.727], [-0.334, 3.747, -10.722], [-2.453, 1.56, -10.764], [-2.595, 5.977, -10.764], [-2.526, 3.769, -9.937], [1.269, 3.757, -8.925], [-1.29, 1.262, -8.924], [-1.27, 6.286, -8.905], [-1.315, 3.772, -8.83], [-3.74, 3.764, -8.832], [1.261, 5.026, -8.084], [-1.255, 2.497, -8.025], [1.258, 2.521, -8.027], [-3.772, 2.496, -8.026], [-1.264, 5.042, -8.026], [2.517, 5.029, -7.13], [0.004, 5.031, -7.133], [0.002, 2.514, -7.116], [-2.515, 2.49, -7.106], [-2.519, 5.043, -7.106], [-0.002, 1.251, -6.24], [0.008, 3.776, -6.239], [-2.523, 6.293, -6.233], [-2.516, 3.766, -6.233], [-2.521, 1.244, -6.229], [-1.253, 3.771, -5.343], [-1.265, 6.29, -5.334], [-1.259, 1.254, -5.342], [1.259, 3.776, -5.333], [-3.778, 3.771, -5.343], [-1.259, 5.027, -4.451], [1.258, 2.511, -4.451], [-1.257, 2.512, -4.451], [-3.776, 2.516, -4.45], [1.259, 5.036, -4.449], [0.0, 5.036, -3.561], [-2.518, 2.518, -3.561], [-2.518, 5.036, -3.561], [0.0, 0.0, -3.561], [0.0, 2.518, -3.561], [0.0, 6.294, -2.67], [-2.518, 3.777, -2.67], [-2.518, 6.294, -2.67], [0.0, 1.259, -2.67], [0.0, 3.777, -2.67], [1.259, 3.777, -1.78], [-1.259, 1.259, -1.78], [-1.259, 3.777, -1.78], [-1.259, 6.294, -1.78], [-3.777, 3.777, -1.78], [1.259, 5.036, -0.89], [-1.259, 2.518, -0.89], [-1.259, 5.036, -0.89], [-3.777, 2.518, -0.89], [1.259, 2.518, -0.89], [-2.518, 5.036, 0.0], [0.0, 0.0, 0.0], [0.0, 2.518, 0.0], [0.0, 5.036, 0.0], [-2.518, 2.518, 0.0], [-2.518, 6.294, 0.89], [0.0, 1.259, 0.89], [0.0, 3.777, 0.89], [-2.518, 1.259, 0.89], [-2.518, 3.777, 0.89], [-1.259, 3.777, 1.78], [-1.259, 6.294, 1.78], [-3.777, 3.777, 1.78], [1.259, 3.777, 1.78], [-1.259, 1.259, 1.78], [-1.259, 5.036, 2.67], [-3.777, 2.518, 2.67], [1.259, 2.518, 2.67], [1.259, 5.036, 2.67], [-1.259, 2.518, 2.67], [0.0, 2.518, 3.561], [0.0, 5.036, 3.561], [-2.518, 2.518, 3.561], [-2.518, 5.036, 3.561], [0.0, 0.0, 3.561], [-0.001, 6.292, 4.449], [-2.518, 6.295, 4.446], [-0.002, 3.779, 4.447], [-0.003, 1.257, 4.45], [-2.515, 3.777, 4.449], [-3.776, 3.78, 5.34], [-1.258, 6.285, 5.344], [1.256, 3.779, 5.34], [-1.262, 1.262, 5.348], [-1.256, 3.783, 5.348], [1.253, 2.534, 6.218], [-3.779, 2.503, 6.211], [-1.264, 2.524, 6.225], [-1.253, 5.034, 6.246], [1.26, 5.036, 6.233], [-2.523, 5.049, 7.135], [2.521, 5.026, 7.136], [-0.008, 2.533, 7.135], [-2.521, 2.506, 7.134], [0.008, 5.037, 7.193], [-2.566, 3.78, 7.941], [0.045, 1.259, 7.942], [-2.52, 6.296, 8.013], [0.017, 3.767, 8.035], [-2.539, 1.272, 8.035], [-3.777, 3.778, 9.048], [1.188, 3.469, 9.874], [-1.188, 6.604, 9.874], [-1.586, 3.756, 9.833], [-0.93, 1.283, 9.836], [-3.776, 3.777, 10.847], [-0.0, 5.036, 11.163], [0.059, 2.902, 12.221], [-2.577, 2.135, 12.221], [2.124, 5.094, 12.176], [-2.124, 4.978, 12.175], [-0.0, 5.036, 13.242], [-3.776, 3.777, 13.513], [-1.216, 6.694, 14.537], [1.216, 3.379, 14.537], [-1.666, 3.828, 14.537], [-0.852, 1.21, 14.537], [-3.777, 3.777, 15.562], [-0.0, 5.036, 15.832], [0.059, 2.902, 16.854], [-2.576, 2.134, 16.853], [2.124, 5.094, 16.898], [-2.124, 4.977, 16.899]]}}], "run_times": ["structure search with the learned potential PET-MAD, 2 runs (130 to 160 atoms): 759 to 922 s each on 16 vCPUs (AMD EPYC).", "r²SCAN relaxation in our DFT code (130 atoms): 191 s on 16 vCPUs (AMD EPYC).", "r²SCAN single point in our DFT code (130 atoms): 254 s on 16 vCPUs (AMD EPYC)."]}